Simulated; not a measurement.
{"formula": "TlY3O6", "space_group": "R-3", "property": "spin–orbit splittings at the band edges", "method": {"name": "r²SCAN with spin–orbit coupling", "program": "dft", "known_error": "In our tests on 11 semiconductors with no atom heavier than tellurium, r²SCAN's split-off energies were typically 5% under the measured ones (in Carrier and Wei, arXiv:cond-mat/0403409), while its gaps are usually too narrow, and its spin splittings have had only one test against measurement (Sakano et al., arXiv:1205.3005)."}, "notes": ["The bands, and so the gap, were made self-consistent with spin–orbit coupling, with no atom moved.", "The crystal has an inversion, which with time reversal keeps every level twofold, so no band's spins are split.", "Coordinates of k are in the reciprocal axes of the conventional cell.", "The remaining notes are on the crystal's structure and ground state.", "The gap in r²SCAN is typically 20 to 30% too narrow, by our tests."], "structure": {"cell": {"a": 9.609, "c": 11.24}, "sites": [["Tl", "3a", 0, 0, 0], ["Tl", "3b", 0, 0, 0.5], ["Y", "18f", 0.0402, 0.2657, 0.2076], ["O", "18f", 0.0253, 0.2206, 0.4023], ["O", "18f", 0.0284, 0.1887, 0.8683]], "relaxed_in": "r²SCAN", "starting_structure": "a calculated one from the Alexandria database"}, "values": {"r²SCAN_gap_without_the_coupling_eV": 2.74, "r²SCAN_gap_with_the_coupling_eV": 2.73, "valence_top_at": "zone-boundary point k = (0.5, 0.5, 0)", "conduction_bottom_at": "Γ", "valence_spin_splitting_meV": 0, "valence_spin_splitting_coefficient_α_eV_Å": 0, "conduction_spin_splitting_meV": 0, "conduction_spin_splitting_coefficient_α_eV_Å": 0}, "ground_state": {"method": "r²SCAN", "program": "dft", "energy_above_hull_meV_per_atom": 30, "magnetic_order": "none"}, "notes_on_the_results": {"notes": ["Without the coupling, neither edge is a threefold level that lies clear of the other bands, so no split-off energy is given."]}, "run_times": {"this_property": ["r²SCAN+SOC single point with band energies (20 atoms, 32 k-points, with a search for the band edges over many further k-points): 18 s on 16 vCPUs (Intel Xeon)."]}}